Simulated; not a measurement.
{"formula": "BaCeO3", "space_group": "Imma", "property": "Seebeck coefficient against doping and temperature", "of": {"carriers": "electrons"}, "method": {"name": "Boltzmann equation at a constant relaxation time, on r²SCAN's bands with spin–orbit coupling", "program": "The DFT code and BoltzTraP2 26.3.1", "known_error": "In our only tests with gaps over 1 eV in r²SCAN, on three oxides and TiCoSb, whose gaps reach 2.2 eV, it fell short of all 14 measured coefficients, typically by a third."}, "notes": ["BoltzTraP2 interpolated the bands from 131 k-points that symmetry leaves distinct, and misses further points near the edges by about 1 meV.", "Each mass is that of one parabolic band with as many electrons and the same conductivity or Seebeck coefficient.", "The values without an axis are for grains of all orientations side by side.", "While one sign of carrier conducts, the coefficient depends on how the relaxation time changes with energy, and not on its length. The second set of values has scattering in proportion to the density of states, which in doped crystals missed measurements by more, nearly always falling short, and sometimes had the wrong sign.", "Doping only moves the Fermi level in the static crystal's bands, which is crude at 10²¹ per cm³. Phonon drag and polarons are left out, and whether the crystal can be so doped or so heated isn't calculated.", "The remaining notes are on the crystal's structure and ground state.", "The gap in r²SCAN is typically 20 to 30% too narrow, by our tests."], "caution": "Some of these results are doubtful; see the notes after them.", "structure": {"cell": {"a": 6.221, "b": 8.777, "c": 6.284}, "sites": [["Ba", "4e", 0, 0.25, 0.4902], ["Ce", "4a", 0, 0, 0], ["O", "4e", 0, 0.25, 0.9162], ["O", "8g", 0.25, 0.0472, 0.25]], "relaxed_in": "r²SCAN", "starting_structure": "a calculated one from the Materials Project"}, "values": {"net_doping_per_cm3": [1e+18, 1e+19, 1e+20, 1e+21], "seebeck_coefficient_microvolt_per_K": {"300 K": [-841, -644, -445, -247], "600 K": [-977, -779, -581, -387], "900 K": [-1027, -829, -631, -434]}, "seebeck_coefficient_with_scattering_by_density_of_states_microvolt_per_K": {"300 K": [-813, -616, -418, -224], "600 K": [-1007, -809, -611, -418], "900 K": [-1039, -842, -644, -446]}, "seebeck_coefficient_by_axis_microvolt_per_K": {"a": {"300 K": [-842, -644, -446, -248], "600 K": [-987, -789, -591, -397], "900 K": [-1032, -834, -636, -439]}, "b": {"300 K": [-838, -640, -441, -242], "600 K": [-949, -751, -553, -358], "900 K": [-1009, -812, -614, -417]}, "c": {"300 K": [-848, -650, -452, -255], "600 K": [-1003, -805, -608, -413], "900 K": [-1039, -842, -644, -446]}}, "conductivity_over_relaxation_time_1e18_per_ohm_m_s": {"300 K": [0.00022, 0.0022, 0.022, 0.21], "600 K": [0.00016, 0.0016, 0.016, 0.16], "900 K": [0.00019, 0.0019, 0.019, 0.2]}, "conductivity_over_relaxation_time_by_axis_1e18_per_ohm_m_s": {"a": {"300 K": [0.00021, 0.0021, 0.021, 0.19], "600 K": [0.00016, 0.0016, 0.016, 0.15], "900 K": [0.0002, 0.002, 0.02, 0.2]}, "b": {"300 K": [0.00029, 0.0029, 0.029, 0.27], "600 K": [0.00018, 0.0018, 0.018, 0.18], "900 K": [0.0002, 0.002, 0.02, 0.2]}, "c": {"300 K": [0.00017, 0.0017, 0.017, 0.16], "600 K": [0.00014, 0.0014, 0.014, 0.14], "900 K": [0.00019, 0.0019, 0.019, 0.19]}}, "fermi_level_above_the_conduction_band_bottom_eV": {"300 K": [-0.22, -0.16, -0.1, -0.04], "600 K": [-0.47, -0.36, -0.24, -0.12], "900 K": [-0.74, -0.56, -0.38, -0.2]}, "conductivity_mass_in_electron_masses": {"300 K": [130, 130, 130, 140], "600 K": [180, 180, 180, 180], "900 K": [150, 140, 140, 140]}, "seebeck_mass_in_electron_masses": {"300 K": [15, 15, 15, 14], "600 K": [21, 21, 21, 22], "900 K": [21, 21, 21, 21]}, "highest_power_factor_over_relaxation_time_1e10_W_per_m_K2_s": {"300 K": 1.3, "600 K": 2.3, "900 K": 3.7}, "doping_at_that_power_factor_per_cm3": {"300 K": 1e+21, "600 K": 1e+21, "900 K": 1e+21}, "seebeck_coefficient_at_that_power_factor_microvolt_per_K": {"300 K": -247, "600 K": -387, "900 K": -434}, "gap_of_these_bands_eV": 2.27}, "ground_state": {"method": "r²SCAN", "program": "dft", "energy_above_hull_meV_per_atom": 0, "magnetic_order": "none"}, "notes_on_the_results": {"notes": ["The electrons are so heavy that they may hop rather than move in bands, which the calculation assumes.", "The bands have a gap of 2.27 eV, against a gap of 2.50 eV without spin–orbit coupling. r²SCAN puts empty f bands too low and filled ones too high, so these results would be unreliable if the narrow f bands of Ce lay near a band edge, which this calculation doesn't tell.", "Within 0.3 eV of their bottom, the conduction bands have minima at Γ (one valley), at the zone-boundary point k = (0, 0.5, 0.5) (one valley, 0.05 eV higher), at Γ (one valley, 0.14 eV higher), at Γ (one valley, 0.16 eV higher) and further off at other points. Here k is in the reciprocal axes of the conventional cell. Valleys with a barrier of under 15 meV between them count as one.", "The electrons are so heavy that their band is probably the f band of Ce, so these values are unreliable.", "The highest power factor is sought among the dopings of 10¹⁷ to 10²¹ per cm³ that give the coefficient the carriers' own sign, and leave the Fermi level within 0.5 eV of the gap. At 300, 600 and 900 K it is still rising at one of those limits."]}, "run_times": {"this_property": ["r²SCAN+SOC single point with band energies, 2 runs (10 atoms, 4×4×4 k-mesh): 16 s (bands at 46 k-points) and 21 s (bands at 105 k-points) on 16 vCPUs (AMD EPYC).", "BoltzTraP2, band interpolation and Boltzmann transport (10 atoms, 23 bands, 131 irreducible k-points): 10 s on 4 vCPUs (AMD EPYC).", "BoltzTraP2, band interpolation and search for valleys (10 atoms, 23 bands, 131 irreducible k-points): 3 s on 4 vCPUs (AMD EPYC).", "Together these used 11 vCPU-minutes."]}}